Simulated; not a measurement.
{"formula": "Ba2La2NiTe2O12", "space_group": "R-3", "property": "band gap and magnetic moments under pressure", "method": {"name": "r²SCAN+U (U = 2.4 eV on Ni), from cells of slightly less and more volume with the shape and atoms relaxed, at 0 K", "program": "dft", "known_error": "In our tests of r²SCAN on nine mostly stiff crystals without moments, the gap's dE/d ln V was on average 1.0 eV from the measured one and its dE/dP 7 meV per GPa, though a soft crystal's error per GPa can be many times that, and those tests say nothing of a magnet's slopes."}, "notes": ["The slopes leave out spin–orbit coupling, which can change them.", "The remaining notes are on the crystal's structure and ground state.", "In our tests on oxides of divalent Mn or Ni, the gap in r²SCAN with a U was mostly too narrow, by up to 1.8 eV.", "r²SCAN+U can choose the wrong magnetic order, or give one to a crystal that really has none."], "values": {"gap_slope_with_pressure_meV_per_GPa": 26.4, "gap_slope_with_log_volume_eV": -2.82, "least_direct_gap_slope_with_log_volume_eV": -2.82, "log_moment_slope_with_log_volume": 0.02, "hydrostatic_bulk_modulus_GPa": 107}, "structure": {"cell": {"a": 5.701, "c": 27.695}, "sites": [["Ba", "6c", 0, 0, 0.1361], ["La", "6c", 0, 0, 0.2896], ["Ni", "3a", 0, 0, 0], ["Te", "6c", 0, 0, 0.4147], ["O", "18f", -0.0033, 0.4607, 0.8846], ["O", "18f", 0.027, 0.5727, 0.296]], "relaxed_in": "r²SCAN+U (U = 2.4 eV on Ni)", "starting_structure": "a calculated one from the Open Quantum Materials Database"}, "ground_state": {"method": "r²SCAN+U", "program": "dft", "energy_above_hull_meV_per_atom": 0, "band_gap_eV": 3.66, "band_gap_with_spin_orbit_eV": 3.66, "magnetic_order": "antiferromagnetic"}, "notes_on_the_results": {"notes": ["With 2% less and more volume (steps of 0.02 in ln V), and the shape and atoms relaxed, in the same magnetic order, the pressure changes by +2.25 and −2.02 GPa, which is a bulk modulus of 107 GPa. Each 1% of volume changes a by 0.26% and c by 0.48%.", "The r²SCAN+U gap changes by +55 meV when squeezed and by −58 meV when stretched, so dE/d ln V is −2.82 eV and dE/dP is 26.4 meV per GPa.", "The gap stays direct, so the least direct gap has nearly the same slope.", "The integral of the spin density's size, which is 0.11 μB per atom, changes by −0.05% when squeezed and by +0.04% when stretched, so d ln m/d ln V is 0.02."]}, "run_times": {"this_property": ["r²SCAN+U relaxation in a fixed cell, 9 runs (38 atoms, 80 k-points, spin-polarised): from 74 s (2 steps) to 2.7 min (5 steps) on 16 vCPUs (AMD EPYC), summing to 18 min.", "r²SCAN+U single point with band energies, 3 runs (38 atoms, 80 k-points, bands at 49 k-points, spin-polarised): 57 to 68 s each on 16 vCPUs (AMD EPYC), summing to 3.2 min.", "Together these used 5.6 vCPU-hours."]}}